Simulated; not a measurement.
{"formula": "ScInO3", "space_group": "Pnma", "property": "large polarons", "method": {"name": "r²SCAN, by Fröhlich's model and Feynman's solution of it, from the band masses, the Born charges and the vibrations at Γ", "program": "dft", "known_error": "In our tests on six simple semiconductors and halides, the electrons' coupling lay within 20% of the value that follows from measurements in five (listed by Devreese, arXiv:cond-mat/0004497) and was half of it in CuCl (whose measured phonon we took from memory), and holes, edges of d or f bands and compounds of Pb, Bi or Po weren't tested."}, "notes": ["Spin–orbit coupling is left out. Where an edge is made of the levels of In, other than s levels, it can change that carrier's mass severalfold, and the other values change with the mass.", "Masses are in electron masses, at the polar phonons' energy from each band edge, and α is the Fröhlich coupling. The model leaves out short-range forces, which can trap a carrier whatever its α.", "The remaining notes are on the crystal's structure and ground state.", "The gap in r²SCAN is typically 20 to 30% too narrow, by our tests."], "caution": "Some of these results are doubtful; see the notes after them.", "structure": {"cell": {"a": 5.539, "b": 8.197, "c": 5.263}, "sites": [["Sc", "4c", 0.0527, 0.25, 0.4791], ["In", "4a", 0, 0, 0], ["O", "4c", 0.4036, 0.25, 0.6642], ["O", "8d", 0.1839, 0.5872, 0.6797]], "relaxed_in": "r²SCAN", "starting_structure": "a guess, made by putting other elements into a known structure and scaling its cell"}, "values": {"electron_frohlich_coupling": null, "electron_polaron_binding_meV": null, "electron_polaron_mass_m_e": null, "hole_frohlich_coupling": null, "hole_polaron_binding_meV": null, "hole_polaron_mass_m_e": null, "mean_longitudinal_polar_phonon_meV": null}, "ground_state": {"method": "r²SCAN", "program": "dft", "energy_above_hull_meV_per_atom": 141, "magnetic_order": "none"}, "notes_on_the_results": {"notes": ["A vibration at Γ is imaginary, at 139i cm⁻¹, so the crystal would distort. That vibration's kinetic energy is 85% O.", "ε∞ is 4.48. What follows is for the undistorted crystal, and leaves out any vibration that stays imaginary with the long wave's own field. By the others, 1/ε∞ − 1/ε₀, as a mean over directions, is 0.201. The longitudinal polar modes that screen most lie between 17 and 89 meV. One mean stands for them only roughly. Of all this, only ε∞ counts as a value.", "Electrons, at Γ: the conductivity mass is 0.44, and α uses ⟨√m⟩² = 0.44. Summed over the polar modes, α is 2.28, and with a mean phonon of 53 meV the length √(ħ/2mω) is 12.8 Å. The polaron is bound by 124 meV, and its mass is 0.69. None of these numbers for the electrons counts as a value, since the crystal would distort.", "Holes, at Γ: the conductivity mass is 1.7, and α uses ⟨√m⟩² = 1.9. Summed over the polar modes, α is 4.72, and with a mean phonon of 53 meV the length √(ħ/2mω) is 6.2 Å. The polaron is bound by 267 meV, and its mass is 8.7. With the band's anisotropy, the coupling is taken to add to the polaron's mass as α = 5.48 would in a round band. By direction and band, the masses run from about 0.89 to 3.5 or more, so one mass stands for them only roughly. None of these numbers for the holes counts as a value, since the crystal would distort.", "The remaining notes are on the crystal's structure and ground state.", "Another structure of this formula, one from OQMD in space group R-3, lies 103 meV per atom below the crystal."]}, "run_times": {"this_property": ["r²SCAN DFPT Γ-point phonons, permittivity and Born charges with their ground state (20 atoms, 36 k-points, further k-points of its own for the field's response): 49 s on 16 vCPUs (AMD EPYC).", "r²SCAN single point with band energies (20 atoms, 36 k-points, bands at 56 k-points): 6 s on 16 vCPUs (AMD EPYC).", "Together these used 15 vCPU-minutes."]}}